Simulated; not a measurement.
{"formula": "TaNbSb4", "space_group": "Cm", "property": "plasma frequency and Fermi velocity", "method": {"name": "r²SCAN", "program": "The DFT code and BoltzTraP2 26.3.1", "known_error": "In our tests on 28 metals, its plasma frequencies missed the measured ones by 13% in the median and were mostly too high, most of all in the magnets Fe and FeSn, at 1.7 and 2.6 times the measured."}, "notes": ["BoltzTraP2 interpolated the bands from 8798 irreducible k-points. The sums over the Fermi surface are at 300 K, without spin–orbit coupling. The plasma frequency is Drude's, unscreened. All electrons are taken to have one mean free path λ, which isn't calculated. Correlations that make electrons heavier are left out."], "caution": "Some of these results are doubtful; see the notes after them.", "values": {"plasma_frequency_eV": 1.3, "rms_fermi_velocity_1e5_m_per_s": 3.58, "resistivity_times_mean_free_path_1e-16_ohm_m2": 111, "lowest_plasma_frequency_eV": 1.1, "highest_plasma_frequency_eV": 1.42, "resistivity_times_mean_free_path_along_best_axis_1e-16_ohm_m2": 98.8, "resistivity_times_mean_free_path_along_worst_axis_1e-16_ohm_m2": 142}, "structure": {"cell": {"a": 10.278, "b": 3.683, "c": 8.379, "beta": 120.27}, "sites": [["Ta", "2a", 0, 0, 0], ["Nb", "2a", 0.303, 0, 0.3801], ["Sb", "2a", 0.0031, 0, 0.6558], ["Sb", "2a", 0.3003, 0, 0.7257], ["Sb", "2a", 0.5562, 0, 0.2995], ["Sb", "2a", 0.7469, 0, 0.0803]], "relaxed_in": "r²SCAN", "starting_structure": "a calculated one from the Open Quantum Materials Database"}, "ground_state": {"method": "r²SCAN", "program": "dft", "energy_above_hull_meV_per_atom": 0, "magnetic_order": "none"}, "notes_on_the_results": {"notes": ["The plasma frequency is 1.42 eV at 4° from [101], 1.36 along b and 1.10 at 9° from [10−1], with a root mean square of 1.30. On their own k-mesh, these sums have 0.12 states per eV and atom at the Fermi level.", "The resistivity times λ is 98.8 × 10⁻¹⁶ Ω m² along [101], 102 along b and 142 at 13° from [10−1], with a harmonic mean of 111.", "In this method it has few carriers, whose number rests on a slight overlap of the bands, so these figures are only rough."]}, "run_times": {"this_property": ["r²SCAN single point with band energies, 13 runs (6 atoms, 384 k-points): from 11 s (bands at 148 k-points) to 43 s (bands at 2,199 k-points) on 16 vCPUs (AMD EPYC), summing to 5.3 min.", "BoltzTraP2, band interpolation and Boltzmann transport, 4 runs (6 atoms, 3 bands): from 2 s (148 irreducible k-points) to 53 s (3,120 irreducible k-points) on 4 vCPUs (AMD EPYC), summing to 65 s.", "BoltzTraP2, band interpolation and Boltzmann transport (6 atoms, 3 bands, 8,798 irreducible k-points): 3.6 min on 32 vCPUs (AMD EPYC).", "Together these used 3.4 vCPU-hours."]}}